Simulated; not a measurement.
{"formula": "Cs2SnBr6", "space_group": "Fm-3m", "property": "relaxed structure and ground state", "method": {"name": "r²SCAN+rVV10", "program": "dft", "spin_orbit_shift_from": {"band gap": "r²SCAN+rVV10+SOC", "formation energy": "r²SCAN+rVV10+SOC"}, "in_general": "The crystal is relaxed with density functional theory in a plane-wave PAW code, using r²SCAN+rVV10, with spin. That is r²SCAN, a meta-GGA functional, with the nonlocal rVV10 term for dispersion forces. DFT starts from a learned potential's guess (PET-MAD or PET-OMat) where that lies near the starting structure, and from the starting structure too where the guess goes far. A few collinear magnetic orders are tried wherever a moment survives, and the relaxation keeps the starting symmetry unless such an order lowers it. All this is at 0 K, for perfectly ordered crystals, without zero-point energy, spin–orbit coupling or a Hubbard U."}, "structure": {"cell": {"a": 10.778}, "sites": [["Cs", "8c", 0.25, 0.25, 0.25], ["Sn", "4a", 0, 0, 0], ["Br", "24e", 0.2434, 0, 0]], "relaxed_in": "r²SCAN+rVV10", "starting_structure": "a calculated one from the Materials Project", "before_relaxation": {"space_group": "Fm-3m", "cell": {"a": 10.986}, "sites": [["Cs", "8c", 0.25, 0.25, 0.25], ["Sn", "4a", 0, 0, 0], ["Br", "24e", 0.2394, 0, 0]]}}, "values": {"volume_Å3_per_atom": 34.77, "density_g_per_cm3": 4.58, "formation_energy_eV_per_atom": -1.46, "cohesive_energy_eV_per_atom": 3.01, "band_gap_eV": 1.66, "least_direct_gap_eV": 1.66, "formation_energy_with_spin_orbit_eV_per_atom": -1.456, "band_gap_with_spin_orbit_eV": 1.57, "magnetic_order": "none"}, "notes_on_the_results": {"notes": ["Relaxed Cs₂SnBr₆: space group Fm-3m, 9 atoms in the primitive cell, 34.77 Å³ per atom, 4.58 g/cm³", "Neighbours: Cs has 12 Br at 3.81 Å [CsBr₁₂ cuboctahedron]. Sn has 6 Br at 2.62 Å [SnBr₆ octahedron]. Br has 1 Sn at 2.62 Å and 4 Cs at 3.81 Å.", "Formation energy: −1.460 eV per atom, from bcc Cs (space group Im-3m), grey Sn (space group Fd-3m) and solid Br₂ (space group Cmce).", "Magnetism: no moments survive from a start with parallel spins.", "Band gap (r²SCAN+rVV10): 1.66 eV, direct, at Γ.", "Band gap in r²SCAN+rVV10, with spin–orbit coupling: 1.57 eV, against 1.66 eV without it. With it the gap is direct, or nearly so.", "In r²SCAN+rVV10 the coupling raises the formation energy by 0.004 eV per atom, to −1.456."]}, "run_times": {"this_calculation": ["r²SCAN+rVV10 single point, 3 runs (9 atoms): from 6 s (3×3×3 k-mesh) to 9 s (3×3×3 k-mesh, spin-polarised) on 4 vCPUs (AMD EPYC), summing to 22 s.", "r²SCAN+rVV10 relaxation (9 atoms, 3×3×3 k-mesh, 7 steps): 10 s on 4 vCPUs (AMD EPYC).", "r²SCAN+rVV10 single point with band energies, 2 runs (9 atoms, 3×3×3 k-mesh): 5 s (bands at 2 k-points) and 8 s (bands at 20 k-points) on 4 vCPUs (AMD EPYC).", "r²SCAN+rVV10+SOC single point with band energies (9 atoms, 3×3×3 k-mesh, bands at 6 k-points): 6 s on 16 vCPUs (AMD EPYC).", "Together these used 4.6 vCPU-minutes."]}}